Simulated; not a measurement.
{"formula": "WO3", "space_group": "Pbcn", "property": "large polarons", "method": {"name": "r²SCAN, by Fröhlich's model and Feynman's solution of it, from the band masses, the Born charges and the vibrations at Γ", "program": "dft", "known_error": "In our tests on six simple semiconductors and halides, the electrons' coupling lay within 20% of the value that follows from measurements in five (listed by Devreese, arXiv:cond-mat/0004497) and was half of it in CuCl (whose measured phonon we took from memory), and holes, edges of d or f bands and compounds of Pb, Bi or Po weren't tested."}, "notes": ["Spin–orbit coupling is left out. Where the edge is made of the p, d or f levels of W, it can change a mass severalfold, and the other values change with the mass.", "Masses are in electron masses, at the polar phonons' energy from each band edge, and α is the Fröhlich coupling. The model leaves out short-range forces, which can trap a carrier whatever its α.", "The remaining notes are on the crystal's structure and ground state.", "A measured crystal that otherwise matches it is reported with a distortion to a lower symmetry, which the calculated one lacks.", "The gap in r²SCAN is typically 20 to 30% too narrow, by our tests."], "caution": "Some of these results are doubtful; see the notes after them.", "values": {"electron_frohlich_coupling": null, "electron_polaron_binding_meV": null, "electron_polaron_mass_m_e": null, "hole_frohlich_coupling": null, "hole_polaron_binding_meV": null, "hole_polaron_mass_m_e": null, "mean_longitudinal_polar_phonon_meV": null}, "structure": {"cell": {"a": 7.338, "b": 7.769, "c": 7.58}, "sites": [["W", "8d", 0.2482, 0.2181, 0.0279], ["O", "8d", 0.0004, 0.2206, 0.9655], ["O", "8d", 0.2144, 0.2424, 0.2594], ["O", "8d", 0.2181, 0.4948, 0.0122]], "relaxed_in": "r²SCAN", "starting_structure": "a calculated one from the Materials Project"}, "ground_state": {"method": "r²SCAN", "program": "dft", "energy_above_hull_meV_per_atom": 0, "magnetic_order": "none"}, "notes_on_the_results": {"notes": ["A vibration at Γ is too near zero to tell whether the crystal would distort. It lies at 23i cm⁻¹, and its kinetic energy is 89% O and 11% W.", "ε∞ is 5.30. What follows is for the undistorted crystal, and leaves out any vibration that stays imaginary with the long wave's own field. By the others, 1/ε∞ − 1/ε₀, as a mean over directions, is 0.166. The longitudinal polar modes that screen most lie between 30 and 123 meV. One mean stands for them only roughly. Of all this, only ε∞ counts as a value.", "Electrons, at Γ: the conductivity mass is 0.45, and α uses ⟨√m⟩² = 0.58, over 2 bands. Summed over the polar modes, α is 1.79, and with a mean phonon of 74 meV the length √(ħ/2mω) is 9.5 Å. The polaron is bound by 135 meV, and its mass is 0.72. With the band's anisotropy, the coupling is taken to add to the polaron's mass as α = 2.40 would in a round band. The bands' mixing, which is left out, would make the polaron heavier. By direction and band, the masses run from about 0.23 to 6.7 or more, so one mass stands for them only roughly. None of these numbers for the electrons counts as a value, since the crystal may distort.", "Holes, at Γ: the conductivity mass is 2.6, and α uses ⟨√m⟩² = 3.4, over 3 bands. Summed over the polar modes, α is 4.30, and with a mean phonon of 75 meV the length √(ħ/2mω) is 3.9 Å. The polaron is bound by 344 meV, and its mass is 9.4. With the band's anisotropy, the coupling is taken to add to the polaron's mass as α = 4.87 would in a round band. The bands' mixing, which is left out, would make the polaron heavier. By direction and band, the masses run from about 1.2 to 20 or more, so one mass stands for them only roughly. So heavy a carrier, with so short a length, may really be a small polaron, which this model doesn't describe. None of these numbers for the holes counts as a value, since the crystal may distort."]}, "run_times": {"this_property": ["r²SCAN DFPT Γ-point phonons, permittivity and Born charges with their ground state (32 atoms, 36 k-points, further k-points of its own for the field's response): 3.5 min on 16 vCPUs (AMD EPYC).", "r²SCAN DFPT Γ-point phonons with their ground state (32 atoms, 128 k-points): 3.9 min on 16 vCPUs (AMD EPYC).", "r²SCAN single point with band energies (32 atoms, 3×3×3 k-mesh, bands at 56 k-points): 16 s on 16 vCPUs (AMD EPYC).", "Together these used 2.0 vCPU-hours."]}}